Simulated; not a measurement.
{"formula": "CeCrS3", "space_group": "Pnma", "property": "infrared spectrum", "method": {"name": "r²SCAN+U (U = 1 eV on Ce and 1 eV on Cr), from the harmonic vibrations at Γ and the Born charges, with those charges from Berry phases, and with the electronic permittivity in PBEsol+U (U = 4 eV on Ce and 2.8 eV on Cr)", "program": "dft", "known_error": "In our tests of r²SCAN on 200 measured infrared and Raman lines of 41 crystals, half of the frequencies were within 1.6% and nine in ten within 7%, soft ones worst, but no intensity was compared with a measurement; none of those tests was on a magnet or was in r²SCAN+U."}, "notes": ["By symmetry, the optical modes are 10Ag + 5B1g + 10B2g + 5B3g, seen in Raman spectra alone; 9B1u + 4B2u + 9B3u, seen in infrared spectra alone; and 5Au, seen in neither.", "Only a few kinds of bond are examined in naming a mode's motion, so it may also stretch others.", "The magnetic order has less symmetry than the atoms, and the modes are averaged over its domains, so any splitting that it causes is left out.", "The lines are at their harmonic, transverse frequencies. Stability away from Γ wasn't calculated. Intensities are areas, averaged over directions and for a mole of the formula as it's written. A relative one has the largest as 100, and is null where symmetry forbids the line. Brackets give the direction of the field that is absorbed. Only the main shares of the kinetic energy are given.", "The remaining notes are on the crystal's structure and ground state.", "The measured crystal that matches it was made under high pressure, and may be only metastable at normal pressure.", "r²SCAN leaves the 4f electron of trivalent Ce at the Fermi level, which can make an insulator a metal. A partly filled 4f shell has several states in r²SCAN, and a calculation can end in one that is up to 0.1 eV per atom above the lowest.", "Beside the open 4f shell of trivalent Ce, Eu or Yb, the gap in r²SCAN usually opens at the 4f levels, and was 4 to 8 times too narrow in our tests on five oxides.", "r²SCAN can choose the wrong magnetic order, or give one to a crystal that really has none."], "caution": "Some of these results are doubtful; see the notes after them.", "values": {"infrared_active_lines": 22, "strongest_line_cm-1": 239, "its_intensity_km_per_mol": 415, "total_intensity_km_per_mol": 2431, "highest_polar_longitudinal_frequency_cm-1": 377, "lines": [{"frequency_cm-1": 63, "symmetry": "Ag", "relative_intensity": null, "raman_active": true, "kinetic_energy": "Ce 90%"}, {"frequency_cm-1": 68, "symmetry": "B1g", "relative_intensity": null, "raman_active": true, "kinetic_energy": "Ce 89%"}, {"frequency_cm-1": 76, "symmetry": "Au", "relative_intensity": null, "raman_active": false, "kinetic_energy": "Ce 63%, S 21%, Cr 16%"}, {"frequency_cm-1": 82, "symmetry": "B1u (∥ c)", "relative_intensity": 0, "raman_active": false, "kinetic_energy": "S 45%, Cr 35%, Ce 20%"}, {"frequency_cm-1": 88, "symmetry": "B3g", "relative_intensity": null, "raman_active": true, "kinetic_energy": "Ce 99%"}, {"frequency_cm-1": 96, "symmetry": "B3u (∥ a)", "relative_intensity": 10, "raman_active": false, "kinetic_energy": "Ce 80%"}, {"frequency_cm-1": 100, "symmetry": "Ag", "relative_intensity": null, "raman_active": true, "kinetic_energy": "Ce 67%, Cr 17%, S 16%"}, {"frequency_cm-1": 102, "symmetry": "Au", "relative_intensity": null, "raman_active": false, "kinetic_energy": "Cr 38%, Ce 35%, S 26%"}, {"frequency_cm-1": 103, "symmetry": "B2u (∥ b)", "relative_intensity": 13, "raman_active": false, "kinetic_energy": "Ce 43%, Cr 34%, S 23%"}, {"frequency_cm-1": 109, "symmetry": "B2g", "relative_intensity": null, "raman_active": true, "kinetic_energy": "Ce 71%, S 15%"}, {"frequency_cm-1": 111, "symmetry": "B3u (∥ a)", "relative_intensity": 23, "raman_active": false, "kinetic_energy": "Ce 51%, S 31%, Cr 18%"}, {"frequency_cm-1": 126, "symmetry": "B2g", "relative_intensity": null, "raman_active": true, "kinetic_energy": "Ce 90%"}, {"frequency_cm-1": 127, "symmetry": "B1g", "relative_intensity": null, "raman_active": true, "kinetic_energy": "Cr 61%, S 37%"}, {"frequency_cm-1": 131, "symmetry": "B1u (∥ c)", "relative_intensity": 53, "raman_active": false, "kinetic_energy": "Ce 44%, S 36%, Cr 20%"}, {"frequency_cm-1": 135, "symmetry": "B3g", "relative_intensity": null, "raman_active": true, "kinetic_energy": "Cr 67%, S 32%"}, {"frequency_cm-1": 142, "symmetry": "B2g", "relative_intensity": null, "raman_active": true, "kinetic_energy": "S 47%, Cr 30%, Ce 23%"}, {"frequency_cm-1": 142, "symmetry": "B1u (∥ c)", "relative_intensity": 3, "raman_active": false, "kinetic_energy": "Ce 78%"}, {"frequency_cm-1": 148, "symmetry": "Ag", "relative_intensity": null, "raman_active": true, "kinetic_energy": "S 50%, Ce 32%, Cr 18%"}, {"frequency_cm-1": 149, "symmetry": "B3u (∥ a)", "relative_intensity": 4, "raman_active": false, "kinetic_energy": "Cr 49%, S 45%"}, {"frequency_cm-1": 165, "symmetry": "Ag", "relative_intensity": null, "raman_active": true, "kinetic_energy": "S 57%, Cr 41%"}, {"frequency_cm-1": 186, "symmetry": "B2g", "relative_intensity": null, "raman_active": true, "kinetic_energy": "S 47%, Cr 46%"}, {"frequency_cm-1": 204, "symmetry": "Au", "relative_intensity": null, "raman_active": false, "kinetic_energy": "S 100%"}, {"frequency_cm-1": 205, "symmetry": "B3g", "relative_intensity": null, "raman_active": true, "kinetic_energy": "S 99%"}, {"frequency_cm-1": 205, "symmetry": "B1u (∥ c)", "relative_intensity": 30, "raman_active": false, "kinetic_energy": "S 91%"}, {"frequency_cm-1": 206, "symmetry": "B3u (∥ a)", "relative_intensity": 41, "raman_active": false, "kinetic_energy": "S 93%"}, {"frequency_cm-1": 206, "symmetry": "B1g", "relative_intensity": null, "raman_active": true, "kinetic_energy": "S 85%"}, {"frequency_cm-1": 207, "symmetry": "B2u (∥ b)", "relative_intensity": 57, "raman_active": false, "kinetic_energy": "S 91%"}, {"frequency_cm-1": 222, "symmetry": "Ag", "relative_intensity": null, "raman_active": true, "kinetic_energy": "S 81%"}, {"frequency_cm-1": 230, "symmetry": "B2g", "relative_intensity": null, "raman_active": true, "kinetic_energy": "S 78%, Cr 21%"}, {"frequency_cm-1": 233, "symmetry": "Ag", "relative_intensity": null, "raman_active": true, "kinetic_energy": "S 81%, Cr 18%"}, {"frequency_cm-1": 239, "symmetry": "B2u (∥ b)", "relative_intensity": 100, "raman_active": false, "kinetic_energy": "S 89%", "motion": "stretches Cr–S"}, {"frequency_cm-1": 240, "symmetry": "Au", "relative_intensity": null, "raman_active": false, "kinetic_energy": "S 87%", "motion": "stretches Cr–S"}, {"frequency_cm-1": 245, "symmetry": "B3u (∥ a)", "relative_intensity": 13, "raman_active": false, "kinetic_energy": "S 91%"}, {"frequency_cm-1": 251, "symmetry": "B2g", "relative_intensity": null, "raman_active": true, "kinetic_energy": "S 96%"}, {"frequency_cm-1": 263, "symmetry": "B3g", "relative_intensity": null, "raman_active": true, "kinetic_energy": "S 95%", "motion": "stretches Cr–S"}, {"frequency_cm-1": 263, "symmetry": "B1g", "relative_intensity": null, "raman_active": true, "kinetic_energy": "S 96%", "motion": "stretches Cr–S"}, {"frequency_cm-1": 266, "symmetry": "B1u (∥ c)", "relative_intensity": 3, "raman_active": false, "kinetic_energy": "S 77%, Cr 23%"}, {"frequency_cm-1": 272, "symmetry": "B3u (∥ a)", "relative_intensity": 0, "raman_active": false, "kinetic_energy": "S 97%"}, {"frequency_cm-1": 280, "symmetry": "Ag", "relative_intensity": null, "raman_active": true, "kinetic_energy": "S 94%"}, {"frequency_cm-1": 281, "symmetry": "Au", "relative_intensity": null, "raman_active": false, "kinetic_energy": "S 66%, Cr 34%", "motion": "stretches Cr–S"}, {"frequency_cm-1": 284, "symmetry": "B2u (∥ b)", "relative_intensity": 80, "raman_active": false, "kinetic_energy": "S 64%, Cr 36%", "motion": "stretches Cr–S"}, {"frequency_cm-1": 291, "symmetry": "B1u (∥ c)", "relative_intensity": 3, "raman_active": false, "kinetic_energy": "S 97%"}, {"frequency_cm-1": 296, "symmetry": "B3u (∥ a)", "relative_intensity": 52, "raman_active": false, "kinetic_energy": "S 62%, Cr 38%", "motion": "stretches Cr–S"}, {"frequency_cm-1": 296, "symmetry": "B2g", "relative_intensity": null, "raman_active": true, "kinetic_energy": "S 89%", "motion": "stretches Cr–S"}, {"frequency_cm-1": 298, "symmetry": "B3g", "relative_intensity": null, "raman_active": true, "kinetic_energy": "S 74%, Cr 26%", "motion": "stretches Cr–S"}, {"frequency_cm-1": 301, "symmetry": "B1g", "relative_intensity": null, "raman_active": true, "kinetic_energy": "S 72%, Cr 27%", "motion": "stretches Cr–S"}, {"frequency_cm-1": 305, "symmetry": "B1u (∥ c)", "relative_intensity": 9, "raman_active": false, "kinetic_energy": "S 85%", "motion": "stretches Cr–S"}, {"frequency_cm-1": 311, "symmetry": "B2g", "relative_intensity": null, "raman_active": true, "kinetic_energy": "S 73%, Cr 27%", "motion": "stretches Cr–S"}, {"frequency_cm-1": 312, "symmetry": "Ag", "relative_intensity": null, "raman_active": true, "kinetic_energy": "S 58%, Cr 42%", "motion": "stretches Cr–S"}, {"frequency_cm-1": 318, "symmetry": "Ag", "relative_intensity": null, "raman_active": true, "kinetic_energy": "S 64%, Cr 36%", "motion": "stretches Cr–S"}, {"frequency_cm-1": 319, "symmetry": "B2g", "relative_intensity": null, "raman_active": true, "kinetic_energy": "S 86%", "motion": "stretches Cr–S"}, {"frequency_cm-1": 319, "symmetry": "B3u (∥ a)", "relative_intensity": 13, "raman_active": false, "kinetic_energy": "S 83%, Cr 16%", "motion": "stretches Cr–S"}, {"frequency_cm-1": 322, "symmetry": "B1u (∥ c)", "relative_intensity": 1, "raman_active": false, "kinetic_energy": "S 70%, Cr 30%", "motion": "stretches Cr–S"}, {"frequency_cm-1": 329, "symmetry": "Ag", "relative_intensity": null, "raman_active": true, "kinetic_energy": "S 89%", "motion": "stretches Cr–S"}, {"frequency_cm-1": 347, "symmetry": "B2g", "relative_intensity": null, "raman_active": true, "kinetic_energy": "S 61%, Cr 39%", "motion": "stretches Cr–S"}, {"frequency_cm-1": 351, "symmetry": "B1u (∥ c)", "relative_intensity": 72, "raman_active": false, "kinetic_energy": "S 51%, Cr 48%", "motion": "stretches Cr–S"}, {"frequency_cm-1": 374, "symmetry": "B3u (∥ a)", "relative_intensity": 6, "raman_active": false, "kinetic_energy": "S 53%, Cr 46%", "motion": "stretches Cr–S"}]}, "structure": {"cell": {"a": 7.835, "b": 3.785, "c": 13.116}, "sites": [["Ce", "4c", 0.0868, 0.25, 0.1716], ["Cr", "4c", 0.3417, 0.25, 0.9475], ["S", "4c", 0.1963, 0.25, 0.7881], ["S", "4c", 0.3367, 0.25, 0.506], ["S", "4c", 0.4852, 0.25, 0.1073]], "relaxed_in": "r²SCAN", "starting_structure": "a measured one from the Crystallography Open Database"}, "ground_state": {"method": "r²SCAN", "program": "dft", "energy_above_hull_meV_per_atom": 0, "magnetic_order": "ferrimagnetic", "kind_of_order_is_decided_in_this_method": false}, "notes_on_the_results": {"notes": ["In r²SCAN the gap is under 0.3 eV, so the crystal was relaxed again in r²SCAN+U, with a U of 1 eV on Ce and 1 eV on Cr. These results are for that crystal, and the structure that is given is the one from which it began. The new cell is 0.6% larger, and its gap on the k-mesh is 0.71 eV. HSE06 gave no electronic permittivity. The response to a field didn't converge with the k-points of our usual mesh, and no finer one was run. So PBEsol stood in for HSE06, with a U of 4 eV on Ce and 2.8 eV on Cr. In our tests PBEsol+U's value was 8 to 34% above HSE06's in seven magnets, and 81% in one with a narrow gap, so it doesn't compare well with another crystal's in HSE06.", "The second strongest line, at 284 cm⁻¹, is 80% as strong as the strongest, so a small error could make them change places.", "The Born charges, as means over directions and each element's atoms, are 4.64 for Ce, 2.43 for Cr and −2.36 for S. A line's dipole needn't follow from the mean Born charges, since their principal values run from 1.40 to 3.57 for Cr and from −3.40 to −1.46 for S.", "The remaining notes are on the crystal's structure and ground state.", "The magnetic order is undecided, since the lowest states are too close to rank with confidence.", "Relaxing the crystal in its magnetic order failed or led to another order, so its structure is not its own minimum.", "A distortion to a lower symmetry shifts atoms by up to 0.02 Å, which is averaged out in the structure that is given."]}, "run_times": {"this_property": ["r²SCAN+U single point, 4 runs (spin-polarised): from 3.0 min (20 atoms, 112 k-points) to 42 min (40 atoms, 96 k-points) on 16 vCPUs, summing to 56 min.", "r²SCAN+U search for the lowest filling of the orbitals (40 atoms, 4 k-points, spin-polarised, light settings): 22 min on 4 vCPUs (Intel Xeon).", "r²SCAN+U relaxation, 2 runs (40 atoms, spin-polarised): 28 min (60 k-points, 2 steps) and 31 min (30 k-points, 10 steps) on 16 vCPUs (AMD EPYC).", "r²SCAN+U single point with band energies, 2 runs (20 atoms, 112 k-points, spin-polarised): 3.0 min (bands at 7 k-points) and 12 min (bands at 166 k-points) on 16 vCPUs.", "r²SCAN+U finite-difference Γ-point phonons with their ground state (20 atoms, 112 k-points, spin-polarised): 3.6 h on 16 vCPUs (AMD EPYC).", "r²SCAN+U single point with Berry-phase polarisation, 61 runs (20 atoms, 150 k-points, spin-polarised): 4.8 to 25 min each on 16 vCPUs, summing to 12 h.", "HSE06 single point (20 atoms, 24 k-points, spin-polarised): 65 min on 16 vCPUs (AMD EPYC).", "HSE06 DFPT permittivity and Born charges with their ground state, with its SCF unconverged (20 atoms, 24 k-points, spin-polarised): 2.0 min on 32 vCPUs (Intel Xeon).", "HSE06 DFPT permittivity and Born charges with their ground state (20 atoms, 24 k-points, spin-polarised): 3.0 h on 32 vCPUs (AMD EPYC).", "PBEsol+U single point, 8 runs (spin-polarised): from 68 s to 17 min (both of those: 40 atoms, 12 k-points) on 16 vCPUs, summing to 50 min.", "PBEsol+U search for the lowest filling of the orbitals (40 atoms, 4 k-points, spin-polarised, light settings): 5.8 min on 16 vCPUs (Intel Xeon).", "PBEsol+U single point with band energies, 2 runs (20 atoms, 112 k-points, spin-polarised): 98 s (bands at 7 k-points) and 7.9 min (bands at 166 k-points) on 16 vCPUs.", "PBEsol+U DFPT permittivity and Born charges with their ground state (20 atoms, 112 k-points, spin-polarised): 64 min on 32 vCPUs (Intel Xeon).", "Together these used 451 vCPU-hours."]}}